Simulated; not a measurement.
{"formula": "Fr2TeS2", "space_group": "Cmc2_1", "property": "electric field gradients and quadrupole couplings", "method": {"name": "r²SCAN+rVV10", "program": "dft", "known_error": "In our tests on 74 crystals, 83 quadrupole couplings of various elements lay typically 10% from the measured ones, and within 25% four times in five, though small ones can be far off."}, "notes": ["The gradients are for atoms at rest. Vzz is the tensor's principal value of largest size. A coupling is the size of eQVzz/h, for the isotope's tabulated quadrupole moment Q (Stone, IAEA, INDC(NDS)-0833, 2021). A site's number counts its element's sites in the structure's order.", "Spin–orbit coupling is left out, which can move the gradients at and beside Te. In our tests it moved some heavy elements' by next to nothing, and Bi's in Bi₂Se₃ by over half.", "We haven't compared a gradient at Fr1 and Fr2 with measurement, so the known error doesn't cover it.", "The remaining notes are on the crystal's structure and ground state.", "Nearly all the compounds of Fr from which the hull is built are copies of like elements' compounds, so a missing competing phase is likelier than usual.", "The gap in r²SCAN+rVV10 is typically 20 to 30% too narrow, by our tests."], "structure": {"cell": {"a": 7.781, "b": 11.631, "c": 8.235}, "sites": [["Fr", "4a", 0, 0.0667, 0], ["Fr", "4a", 0, 0.3994, 0.1955], ["Te", "4a", 0, 0.2799, 0.6545], ["S", "8b", 0.2369, 0.3318, 0.8293]], "relaxed_in": "r²SCAN+rVV10", "starting_structure": "a guess, made by putting other elements into another crystal's structure, with its cell estimated from like compounds, by learned potentials and a fit to DFT's volumes"}, "values": {"sites": {"Fr1": {"Vzz_1e21_V_per_m2": -8.98, "asymmetry": 0.01}, "Fr2": {"Vzz_1e21_V_per_m2": 12.7, "asymmetry": 0.65}, "Te": {"Vzz_1e21_V_per_m2": -95.0, "asymmetry": 0.31}, "S": {"Vzz_1e21_V_per_m2": 21.7, "asymmetry": 0.06, "Vzz_axis": "towards a neighbouring Te", "isotope": "33S", "quadrupole_coupling_size_MHz": 36.5, "highest_NQR_line_MHz": 18.3}}}, "ground_state": {"method": "r²SCAN+rVV10", "program": "dft", "energy_above_hull_meV_per_atom": 0, "magnetic_order": "none"}, "notes_on_the_results": {"notes": ["Among the atoms of S, Vzz lies along 4 different directions.", "By Löwdin's projections, S's p orbital along the axis of Vzz holds 1.21 electrons, and the two across it 1.85 each on average. These counts move charge from anions to cations, so they compare only between sites with like neighbours, and to about 0.03 electron. In our tests such counts followed large changes of a gradient, but not always those of about 10%."]}, "run_times": {"this_property": ["r²SCAN+rVV10 single point with electric field gradients (10 atoms, 128 k-points): 73 s on 4 vCPUs (Intel Xeon).", "r²SCAN+rVV10 single point (10 atoms, 128 k-points): 2.0 min on 4 vCPUs (Intel Xeon).", "Together these used 13 vCPU-minutes."]}}